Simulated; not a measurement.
{"formula": "Zr2Ir", "space_group": "I4/mcm", "property": "phonon spectrum", "method": {"name": "harmonic phonons by finite displacements in r²SCAN", "program": "Our DFT code for the forces and phonopy 4.13 for the interpolation, with our own scripts for the force constants and sums", "known_error": "In our tests of r²SCAN, 11 of 136 crystals with a measured structure had an imaginary mode, and in 7 crystals whose lowest mode was at 20i to 73i cm⁻¹, VASP's lay within 9 cm⁻¹ of it."}, "notes": ["The force constants are from frozen waves at 4 distinct wavevectors, on a superlattice that is at least 10 Å across.", "The electrons are smeared by 0.15 eV, which weakens any anomaly that comes from the Fermi surface.", "The zone's boundary is listed only where a wave doubles the cell.", "In a metal an imaginary mode can depend on the functional: in our test on a compound without moments, one of about 70i cm⁻¹ in r²SCAN was a real 75 in PBEsol.", "The k-points can move a metal's low modes far: in our tests a denser mesh raised one by half in one metal, and made a large imaginary one real in another.", "The dispersion's lines are in the reciprocal axes of the conventional cell, and run from Γ up to the wave that doubles the primitive cell. A point with * is interpolated, which is least sure for the lowest branches, and can make a real mode imaginary.", "A negative frequency is an imaginary one.", "Wavevectors q are in the reciprocal axes of the conventional cell.", "The values leave out spin–orbit coupling.", "The remaining notes are on the crystal's structure and ground state.", "A real form can lie above another if it is made at high pressure or temperature. DFT can also misrank two forms, as r²SCAN puts rutile above anatase, and hcp Co above bcc."], "caution": "Some of these results are doubtful; see the notes after them.", "values": {"has_imaginary_modes": true, "most_imaginary_frequency_cm-1": -52, "most_imaginary_at": "q = (1/2, 1/2, 0)", "highest_frequency_cm-1": 239, "optical_frequencies_at_gamma_cm-1": [83, 83, 93, 93, 109, 127, 129, 133, 140, 151, 167, 167, 185, 185, 202], "frequencies_at_zone_boundary_cm-1": {"q = (1/2, 1/2, 0)": [-52, 45, 61, 75, 93, 106, 109, 110, 122, 128, 134, 139, 149, 151, 184, 187, 190, 199], "q = (1/2, 0, 1/2)": [54, 54, 72, 72, 93, 93, 112, 112, 132, 132, 150, 150, 164, 164, 169, 169, 190, 190], "q = (0, 0, 1)": [66, 66, 78, 100, 100, 109, 109, 116, 116, 128, 132, 134, 168, 168, 176, 190, 197, 239]}, "dispersion_cm-1": {"(ζ, 0, 0)": {"ζ = 0": [0, 0, 0, 83, 83, 93, 93, 109, 127, 129, 133, 140, 151, 167, 167, 185, 185, 202], "ζ = 1/4*": [21, 32, 57, 81, 87, 90, 92, 108, 120, 125, 131, 141, 145, 168, 177, 185, 190, 198], "ζ = 1/2*": [40, 49, 57, 92, 96, 105, 107, 107, 110, 114, 122, 145, 155, 166, 185, 191, 196, 197], "ζ = 3/4*": [57, 58, 72, 96, 102, 103, 106, 114, 115, 120, 134, 138, 164, 165, 184, 188, 198, 225], "ζ = 1": [66, 66, 78, 100, 100, 109, 109, 116, 116, 128, 132, 134, 168, 168, 176, 190, 197, 239]}, "(ζ, ζ, 0)": {"ζ = 0": [0, 0, 0, 83, 83, 93, 93, 109, 127, 129, 133, 140, 151, 167, 167, 185, 185, 202], "ζ = 1/8*": [9, 22, 43, 86, 86, 87, 91, 108, 123, 130, 133, 137, 148, 165, 175, 186, 187, 200], "ζ = 1/4*": [23, 42, 43, 85, 91, 95, 97, 106, 116, 129, 131, 135, 147, 159, 183, 187, 192, 195], "ζ = 3/8*": [-37, 38, 56, 78, 93, 105, 107, 111, 119, 128, 133, 135, 148, 152, 185, 187, 191, 197], "ζ = 1/2": [-52, 45, 61, 75, 93, 106, 109, 110, 122, 128, 134, 139, 149, 151, 184, 187, 190, 199]}, "(0, 0, ζ)": {"ζ = 0": [0, 0, 0, 83, 83, 93, 93, 109, 127, 129, 133, 140, 151, 167, 167, 185, 185, 202], "ζ = 1/4*": [26, 26, 56, 78, 78, 94, 94, 126, 128, 133, 140, 147, 158, 165, 165, 182, 182, 200], "ζ = 1/2*": [53, 53, 71, 71, 99, 99, 100, 126, 133, 133, 146, 156, 156, 169, 172, 172, 181, 210], "ζ = 3/4*": [66, 66, 81, 81, 100, 109, 109, 126, 127, 133, 133, 133, 164, 168, 168, 185, 197, 230], "ζ = 1": [66, 66, 78, 100, 100, 109, 109, 116, 116, 128, 132, 134, 168, 168, 176, 190, 197, 239]}}, "density_of_states": {"bin_width_cm-1": 20, "percent_of_modes": [1, 3, 6, 8, 14, 14, 15, 12, 10, 15, 1, 0], "percent_imaginary": 1.1}, "mean_frequency_cm-1": null, "zero_point_energy_meV_per_atom": null, "vibrational_entropy_J_per_K_mol_atoms": null, "isochoric_heat_capacity_J_per_K_mol_atoms": null}, "structure": {"cell": {"a": 6.502, "c": 5.779}, "sites": [["Zr", "8h", 0.1735, 0.6735, 0], ["Ir", "4a", 0, 0, 0.25]], "relaxed_in": "r²SCAN", "starting_structure": "a calculated one from the Materials Project"}, "ground_state": {"method": "r²SCAN", "program": "our DFT code", "energy_above_hull_meV_per_atom": 33, "magnetic_order": "none"}, "notes_on_the_results": {"notes": ["The imaginary modes weren't calculated again with more k-points, although too few can make one where the bands are steep.", "There are imaginary modes at 1 of the 4 wavevectors that were calculated. The lowest calculated mode is 52i cm⁻¹ at q = (1/2, 1/2, 0). It has 65% of its kinetic energy on Ir and 35% on Zr, and moves the atoms mostly perpendicular to c. So the crystal, as calculated, would distort at 0 K, unless zero-point motion prevents it. Heat can make such a structure stable, which harmonic phonons can't show.", "The sums over the modes don't count as values, since they need every mode to be real. With every imaginary mode, which is 1.1% of all, taken as a real one of the same size, the sums over the zone give a mean frequency of 125 cm⁻¹, a zero-point energy of 23.2 meV per atom, and at 298 K an entropy of 40.4 and a heat capacity of 24.1 J/(K·mol of atoms).", "The remaining notes are on the crystal's structure and ground state.", "The crystal lies 33 meV per atom above another structure of this formula, one from Alexandria in space group Pnma."]}, "run_times": {"this_property": ["Our DFT code, r²SCAN single point (6 atoms, 768 k-points): 15 s on 4 vCPUs (AMD EPYC).", "Our DFT code, r²SCAN single point, 14 runs: from 18 s (6 atoms, 768 k-points) to 52 s (12 atoms, 384 k-points) on 16 vCPUs (AMD EPYC), summing to 7.9 min.", "phonopy, phonon spectrum and thermal properties from given force constants (6 atoms): 2 s on 4 vCPUs (AMD EPYC).", "phonopy, phonon density of states from given force constants (6 atoms): 2 s on 4 vCPUs (AMD EPYC).", "phonopy, phonon dispersion from given force constants (6 atoms): 2 s on 4 vCPUs (AMD EPYC).", "Together these used 2.1 vCPU-hours."]}}